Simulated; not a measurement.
{"formula": "KIO4", "space_group": "I4_1/a", "property": "phonon spectrum", "method": {"name": "harmonic phonons by finite displacements in r²SCAN", "program": "The DFT code for the forces and phonopy 4.13 for the interpolation, with our own scripts for the force constants and sums", "known_error": "In our tests of r²SCAN on insulators without moments, the highest optical frequency at Γ, without any longitudinal shift, was typically 1.3% from the measured one (91 crystals) and the entropy at 298 K 1.2% (62), with nine in ten within about 6 and 4%, but one soft polar mode was 30% too low."}, "notes": ["The force constants are from frozen waves at 4 distinct wavevectors, on a superlattice that is at least 11 Å across.", "The LO–TO splitting is from Born charges and ε∞ found by perturbation theory with r²SCAN.", "The optical frequencies at Γ are without the shift of the longitudinal modes.", "The sums over the modes are given whether or not the crystal survives to each temperature, and leave out anharmonicity and thermal expansion.", "An instability between the calculated wavevectors could be missed, as could a weak one to a uniform strain.", "The Debye temperature is that of a Debye spectrum with the same mean frequency, and can lie far from the usual one, which rests on the sound waves.", "The dispersion's lines are in the reciprocal axes of the conventional cell, and run from Γ up to the wave that doubles the primitive cell. A point with * is interpolated, which is least sure for the lowest branches, and can make a real mode imaginary. At ζ = 0 the longitudinal modes have their shift for that direction.", "Wavevectors q are in the reciprocal axes of the conventional cell.", "The values leave out spin–orbit coupling.", "The remaining notes are on the crystal's structure and ground state.", "The gap in r²SCAN is typically 20 to 30% too narrow, by our tests."], "structure": {"origin_choice": 2, "cell": {"a": 5.746, "c": 12.481}, "sites": [["K", "4a", 0, 0.25, 0.125], ["I", "4b", 0, 0.25, 0.625], ["O", "16f", 0.1334, 0.0314, 0.7046]], "relaxed_in": "r²SCAN", "starting_structure": "a calculated one from the Materials Project"}, "values": {"has_imaginary_modes": false, "highest_frequency_cm-1": 884, "optical_frequencies_at_gamma_cm-1": [70, 92, 92, 100, 100, 119, 119, 131, 138, 138, 144, 146, 147, 175, 175, 246, 271, 289, 301, 301, 302, 320, 329, 329, 340, 810, 813, 839, 845, 845, 851, 851, 859], "highest_longitudinal_frequency_at_gamma_cm-1": 884, "frequencies_at_zone_boundary_cm-1": {"q = (0, 0, 1)": [47, 47, 61, 61, 72, 72, 106, 106, 130, 130, 131, 131, 140, 140, 143, 143, 164, 164, 269, 269, 300, 300, 311, 311, 332, 332, 336, 336, 812, 812, 840, 840, 857, 857, 869, 869], "q = (1/2, 0, 1/2)": [50, 58, 62, 72, 75, 82, 104, 113, 118, 123, 123, 140, 141, 146, 147, 152, 160, 175, 264, 266, 281, 296, 303, 315, 321, 332, 342, 345, 811, 812, 842, 846, 847, 853, 856, 880], "q = (1/2, 1/2, 0)": [58, 58, 61, 61, 73, 73, 104, 104, 117, 117, 127, 127, 144, 144, 155, 155, 168, 168, 272, 272, 275, 275, 303, 303, 337, 337, 342, 342, 811, 811, 844, 844, 857, 857, 860, 860]}, "dispersion_cm-1": {"(ζ, 0, 0)": {"ζ = 0": [0, 0, 0, 70, 92, 92, 100, 112, 119, 119, 131, 138, 144, 146, 147, 161, 175, 175, 246, 271, 289, 301, 302, 320, 329, 329, 335, 340, 810, 813, 839, 845, 845, 851, 859, 884], "ζ = 1/2*": [54, 57, 57, 74, 78, 82, 102, 108, 121, 122, 127, 134, 141, 148, 150, 158, 158, 172, 263, 264, 283, 295, 303, 315, 323, 331, 341, 345, 811, 812, 841, 846, 850, 851, 855, 880], "ζ = 1": [47, 47, 61, 61, 72, 72, 106, 106, 130, 130, 131, 131, 140, 140, 143, 143, 164, 164, 269, 269, 300, 300, 311, 311, 332, 332, 336, 336, 812, 812, 840, 840, 857, 857, 869, 869]}, "(ζ, ζ, 0)": {"ζ = 0": [0, 0, 0, 70, 92, 92, 100, 112, 119, 119, 131, 138, 144, 146, 147, 161, 175, 175, 246, 271, 289, 301, 302, 320, 329, 329, 335, 340, 810, 813, 839, 845, 845, 851, 859, 884], "ζ = 1/4*": [29, 42, 65, 67, 83, 87, 104, 105, 117, 120, 137, 138, 140, 144, 148, 155, 167, 174, 256, 267, 287, 289, 300, 312, 334, 336, 336, 341, 810, 813, 839, 849, 852, 853, 854, 876], "ζ = 1/2": [58, 58, 61, 61, 73, 73, 104, 104, 117, 117, 127, 127, 144, 144, 155, 155, 168, 168, 272, 272, 275, 275, 303, 303, 337, 337, 342, 342, 811, 811, 844, 844, 857, 857, 860, 860]}, "(0, 0, ζ)": {"ζ = 0": [0, 0, 0, 70, 92, 92, 100, 100, 119, 119, 138, 138, 144, 145, 146, 147, 175, 175, 271, 276, 289, 301, 301, 302, 329, 329, 340, 347, 810, 813, 845, 845, 851, 851, 859, 878], "ζ = 1/2*": [29, 29, 38, 76, 76, 77, 108, 108, 120, 120, 138, 138, 142, 142, 145, 145, 169, 169, 265, 279, 294, 301, 301, 310, 331, 331, 337, 344, 811, 812, 842, 842, 855, 855, 862, 875], "ζ = 1": [47, 47, 61, 61, 72, 72, 106, 106, 130, 130, 131, 131, 140, 140, 143, 143, 164, 164, 269, 269, 300, 300, 311, 311, 332, 332, 336, 336, 812, 812, 840, 840, 857, 857, 869, 869]}}, "density_of_states": {"bin_width_cm-1": 50, "percent_of_modes": [3, 14, 25, 9, 0, 11, 17, 0, 0, 0, 0, 0, 0, 0, 0, 0, 13, 9]}, "mean_frequency_cm-1": 329, "mean_frequency_by_element_cm-1": {"K": 125, "I": 229, "O": 404}, "debye_temperature_of_the_mean_frequency_K": 631, "widest_gap_cm-1": 463, "branch_groups": [{"branches": 6, "range_cm-1": [0, 93], "kinetic_energy_percent": {"I": 60, "O": 30}}, {"branches": 12, "range_cm-1": [99, 176], "kinetic_energy_percent": {"O": 50, "K": 45}}, {"branches": 10, "range_cm-1": [246, 347], "kinetic_energy_percent": {"O": 91}}, {"branches": 2, "range_cm-1": [810, 813], "kinetic_energy_percent": {"O": 100}}, {"branches": 6, "range_cm-1": [838, 884], "kinetic_energy_percent": {"O": 84, "I": 16}}], "zero_point_energy_meV_per_atom": 61.1, "vibrational_free_energy_meV_per_atom": {"50 K": 61, "100 K": 57, "200 K": 42, "298 K": 19, "600 K": -90, "1000 K": -290}, "vibrational_entropy_J_per_K_mol_atoms": {"50 K": 3.3, "100 K": 9.4, "200 K": 19.4, "298 K": 26.7, "600 K": 41.7, "1000 K": 53.7}, "isochoric_heat_capacity_J_per_K_mol_atoms": {"50 K": 6.0, "100 K": 11.7, "200 K": 16.9, "298 K": 19.5, "600 K": 23.0, "1000 K": 24.2}, "isochoric_specific_heat_at_298_K_J_per_g_K": 0.51, "mean_on_site_force_constant_N_per_m": {"K": 39, "I": 989, "O": 236}, "rms_displacement_along_one_axis_at_298_K_Å": {"K": 0.139, "I": 0.116, "O": 0.147}, "rms_displacement_along_one_axis_at_0_K_Å": {"K": 0.062, "I": 0.04, "O": 0.071}, "rms_displacement_by_axis_at_298_K_Å": {"K": {"c": 0.135, "perpendicular to c": 0.141}, "I": {"c": 0.12, "perpendicular to c": 0.114}, "O": {"c": 0.147, "perpendicular to c": 0.146}}}, "measured": ["Measured: standard entropy 175.7 J/(mol K) (298 K)."], "ground_state": {"method": "r²SCAN", "program": "dft", "energy_above_hull_meV_per_atom": 78, "magnetic_order": "none"}, "notes_on_the_results": {"notes": ["The zone's boundary is listed only where a wave doubles the cell. The softest mode there has 53% of its kinetic energy on I, 32% on O and 15% on K, and moves the atoms mostly perpendicular to c."]}, "run_times": {"this_property": ["r²SCAN single point (12 atoms, 128 k-points): 14 s on 4 vCPUs (AMD EPYC).", "r²SCAN single point, 42 runs: from 9 s (12 atoms, 128 k-points) to 22 s (24 atoms, 64 k-points) on 16 vCPUs (AMD EPYC), summing to 11 min.", "r²SCAN DFPT permittivity and Born charges with their ground state (12 atoms, 4×4×4 k-mesh, further k-points of its own for the field's response): 9 s on 16 vCPUs (AMD EPYC).", "phonopy, phonon spectrum and thermal properties from given force constants (12 atoms): 5 s on 4 vCPUs (AMD EPYC).", "phonopy, phonon density of states from given force constants (12 atoms): 3 s on 4 vCPUs (AMD EPYC).", "phonopy, phonon dispersion from given force constants (12 atoms): 2 s on 4 vCPUs (AMD EPYC).", "Together these used 3.0 vCPU-hours."]}}